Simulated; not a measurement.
{"formula": "RbYTe4", "space_group": "P4/nbm", "property": "orbital make-up of the electronic states", "method": {"name": "r²SCAN+rVV10, with Löwdin's projections of the states", "program": "our DFT code", "known_error": "In our tests on 61 crystals, our DFT code and VASP agreed within 0.05 eV on a centre and 1 point on a share nine times in ten, but another choice of orbitals often changes a share by 10 to 60% of itself, and typically moves a centre by 0.1 eV, or by 0.3 for an early metal's d and 0.7 for a metal's p."}, "notes": ["Our DFT code projects the states on free atoms' orbitals, made orthogonal by Löwdin's method, and our own script averages over energy, so counts and shares are approximate.", "A shell's centre is the mean energy of the middle 80% of its filled states, over all its element's atoms, and its marks are the means around their 10% and 90% points. Its count includes its share of the bonds, so a formally empty shell has one too.", "Energies are from the valence-band top, and states are counted down to −17 eV. A shell may have gaps between its marks, so its centre is a mean and needn't be a level. Weight in a distant band can pull a mark far out, and the centre too.", "The shares of the highest filled and the lowest empty state are means over any states that are degenerate with them. Those within 0.3 eV can differ, since a flatter band nearby can outweigh that state.", "The rest of the states lies in shells that aren't named, such as most elements' outer s, or in no orbital, as between the atoms. Most metals' empty p shells aren't projected on, so their neighbours' counts and shares take in part of that weight.", "The d shell of Y is wide enough to take in part of the neighbours' states, so its weight in the filled states can be too high.", "These states are calculated without spin–orbit coupling, which would split Rb 4p and Te 5p."], "caution": "The crystal's structure or ground state is in some doubt; see the notes after the results.", "values": {"filled_shells": {"Rb 4p": {"electrons_per_atom": 6.0, "centre_eV": -11.96, "lower_mark_eV": -12.2, "upper_mark_eV": -11.8}, "Y 4d": {"electrons_per_atom": 1.9, "centre_eV": null, "lower_mark_eV": null, "upper_mark_eV": -1.3}, "Te 5s": {"electrons_per_atom": 1.8, "centre_eV": -11.49, "lower_mark_eV": -13.0, "upper_mark_eV": -9.1}, "Te 5p": {"electrons_per_atom": 4.4, "centre_eV": -3.03, "lower_mark_eV": -5.3, "upper_mark_eV": -1.4}}, "shares_within_0.3_eV_of_the_valence_band_top_percent": {"Te 5p": 84, "Y 4d": 15, "the rest": 1}, "shares_within_0.3_eV_of_the_conduction_band_bottom_percent": {"Te 5p": 63, "Y 4d": 22, "Te 5s": 7, "the rest": 8}, "shares_of_the_highest_filled_state_percent": {"Te 5p": 84, "Y 4d": 15, "the rest": 1}, "shares_of_the_lowest_empty_state_percent": {"Te 5p": 60, "Y 4d": 23, "Te 5s": 10, "the rest": 7}}, "structure": {"origin_choice": 2, "cell": {"a": 6.848, "c": 8.968}, "sites": [["Rb", "2a", 0.25, 0.25, 0], ["Y", "2b", 0.25, 0.25, 0.5], ["Te", "8m", 0.1055, 0.8945, 0.2965]], "relaxed_in": "r²SCAN+rVV10", "starting_structure": "a calculated one from the Alexandria database"}, "ground_state": {"method": "r²SCAN+rVV10", "program": "our DFT code", "energy_above_hull_meV_per_atom": 0, "magnetic_order": "none"}, "notes_on_the_results": {"notes": ["Part of Y 4d lies far down, among the s bands, which pull its lower mark down to −10.0 eV, and can pull its centre too, which comes out at −3.34 eV, so neither is given as a value.", "The highest energy at which Rb 4p holds most of the states is −11.79 eV, and the next band begins 0.80 eV above that.", "The remaining notes are on the crystal's structure and ground state.", "In r²SCAN+rVV10, a gap as narrow as this crystal's is often half the real one, or less."]}, "run_times": {"this_property": ["Our DFT code, r²SCAN+rVV10 single point with density of states (12 atoms, 100 k-points, 448-point k-mesh for the density of states): 13 s on 16 vCPUs (AMD EPYC)."]}}